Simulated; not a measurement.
{"property": "capture of carriers at a defect's level", "host": "Hf₀.₅Zr₀.₅O₂ in hafnia's polar orthorhombic form, with Hf and Zr in alternate (001) planes", "formula": "HfZrO4", "space_group": "Pc", "defect": "a vacancy of O next to an interstitial H", "symbol": "v_O–H_i", "level": "(-1/-2)", "lies_on": "site 1 of O's 4 kinds (1 Hf and 2 Zr at a mean 2.11 Å in the crystal)", "method": "Every value is calculated by DFT, and not measured, in our plane-wave PAW DFT code. Each is under its method's name: the screened hybrid HSE06; DD-r²SCAN, which is r²SCAN with a share of 1/ε∞ = 0.205 of unscreened exact exchange; the middle-range hybrid HISS; or plain r²SCAN, whose gap is too narrow. The cell has 144 sites, on r²SCAN's lattice, with one mean-value k-point and smooth cutoffs centred on 510 eV (HSE06 and HISS) and 540 eV (DD-r²SCAN and r²SCAN). Each charge's start came from a search of many sites, shapes and spins in r²SCAN and HSE06, on an earlier build. HSE06 relaxed those starts. To find two states that a downhill path joins, one charge's structure is then given the other charge and relaxed. Each method relaxed both states at those spins, and followed each along the line through the minima, with closed shells kept unpolarised. Lower electronic states were searched for at both minima's structures, and not at the other points. The points take a looser SCF tolerance than the default, which moved a test's energy by under 0.2 meV. Where the carrier leaves its orbital on the defect, the difference of the two curves is extended as a straight line. Levels have Kumagai and Oba's correction (Phys. Rev. B 89, 195205), and count from that method's own band edges. The ions beyond the cell are added, as a second vibration that a point charge displaces, to the relaxation energies, Huang–Rhys factors, light, barriers and cross-sections. Cross-sections follow Alkauskas, Yan and Van de Walle (Phys. Rev. B 90, 075202), on each method's anharmonic curves. All take HSE06's electron–phonon coupling with the bands within 26 meV of the edge, uncorrected for the cell's charge, and a point charge's Sommerfeld factor at HSE06's harmonic mean mass. That analysis is by our own code. There is no spin–orbit coupling, dispersion term, vibrational entropy or narrowing of the gap by vibrations.", "lab_check": {"result": "This kind missed most of the marks that were set before it was compared with measurements. Only its levels passed. The figures are HSE06's, mostly for Si, Ge and GaN, and no gate oxide or silicon nitride was checked.", "levels": "Passed in HSE06 and DD-r²SCAN, and missed in the other two. 55 of 57 were found, and missed by 0.13 eV on average (10% of the gap), and by up to 0.67. DD-r²SCAN's missed by 0.13, HISS's by 0.18 and r²SCAN's by 0.28. Differences within a host missed by 0.14 eV, which is 90% of their mean size, though those over 0.2 eV had the right sign in 93% of pairs. The only three in oxides (Ga₂O₃ and ZnO) were all about 0.4 eV too shallow (34 to 71% of their depth). HSE06's gaps of GaN and AlN are 8% too narrow, and the other hybrids' 5 to 16% too wide. Oxides' gaps may be further off.", "relaxation_energies": "Missed. 20 were too large by 0.17 eV on average (53% of the measured mean), as an offset and not a factor, and the other hybrids' were larger still. In GaN about 0.07 eV of that comes from how the measured ones are defined. Changes within a host were good to 28%, and those over 0.1 eV had the right sign in 96% of pairs. Ten phonon energies were 37% too low, largely as they leave out the ions beyond the cell.", "light": "Missed. All 16 energies were too low, by 0.45 eV on average (17%; DD-r²SCAN's missed by 12% and HISS's by 11%) and by up to 1.3 in ZnO, though changes over 0.2 eV within a host all had the right sign. Ten widths in GaN were within 11% on average, but their order was unreliable.", "cross_sections": "Missed badly. 30 of 44 got a value. The 16 that release under three times their relaxation energy were off by a median factor of 10, and by up to 10⁵. The other 14 were off by a median factor of about 6,000, and by up to 10¹⁰ or more, nearly all too low, as were all 7 at attractive centres.", "barriers": "Missed. The cross-sections' own had a value for only 11, which missed by 0.02 eV on average, or as much as their size. Of the 16 classical barriers on the curves, 8 were under 0.1 eV, and the rest were 0.12 to 2.3 eV. So a high barrier or a small cross-section here doesn't show that the real capture is slow."}, "known_error": "A random sample, of 69 levels of 25 defects, was repeated in HSE06 in a cell about twice as large, at one k-point. In gaps over 2 eV the levels moved by 0.3% of the gap on average, the relaxation energies by 1.5% of their mean and the barriers by 5% of theirs. In narrower gaps those were 1.3%, 7% and 27%, the last mostly in a few cases. Cross-sections typically moved under twofold, but at worst by over 10⁵ (in Ge). By the later, fuller set of those repeats, about one in nine distances between the minima, and one in seven Huang–Rhys factors, moved by 10% or more. Searching 26 crossings in all coordinates changed their barriers by about 20% of their mean, and lowered 5 by over 0.1 eV. In a small cell, VASP's HSE06 repeated 172 sums of the two relaxation energies to 0.3% of their mean in the wider gaps, and to 0.5% in the narrower. In one more it ended in another electronic state, and was 55% higher. A barrier that rests on an extended curve is rough. Searching 61 defects again, with three times the random moves, found a lower state at 7 of their 183 stable charges (4%).", "definitions": "Q is the mass-weighted distance along the straight line from the higher charge's minimum (x = 0) to the lower's (x = 1). A charge's relaxation energy is its energy at the other's structure above its own minimum. Its phonon energy is from the cell's curvature along Q about that minimum, and its Huang–Rhys factor counts the phonons in its relaxation. A barrier on the curves is the least classical energy at which the two states meet, with the carrier at its band's edge. Tunnelling or a crossing off the line can make a real activation energy far lower, and a repulsive centre's field adds to it. Marcus's is (released − λ)²/4λ, for the mean relaxation energy λ, where the two are within twofold. A capture is inverted if it releases more than the final charge's relaxation energy. Light's energies are vertical ones, between the level and that band's edge. They're given where they lie in the gap and both charges keep the carrier on the defect, and don't show that it glows. A width is at half height, for a Gaussian. It takes one vibration along the line for all those in the cell, and so is narrower than they would give wherever soft and stiff ones both take part. A cross-section is for direct capture by many phonons alone, into one final structure, and is the coefficient over √(3kT/m), with the density-of-states mass. It leaves out capture through excited or hydrogen-like states, other vibrations, Auger capture and light, so a real one can be far larger. The carrier is taken to be in its band, though many oxides trap holes by themselves. A host's atom between the sites, with an empty site beside it, has sometimes just swung aside by about 1 Å, with its bonds whole. A small v is a vacancy.", "notes_with_values_in_HSE06_unless_they_name_another_method": ["In this host HSE06 traps a hole with no defect, about 0.35 eV from its band's edge. So a defect binds one only by as much as its level is deeper than that.", "Some of these results are doubtful; see the notes after them."], "band_gap_eV": {"HSE06": 5.62, "DD-r²SCAN": 6.33, "HISS": 6.49, "r²SCAN": 4.47}, "level_above_valence_band_eV": {"HSE06": 5.06, "DD-r²SCAN": 5.42, "HISS": 5.78, "r²SCAN": 4.22}, "distance_between_the_minima_u½Å": {"HSE06": 3.12, "DD-r²SCAN": 3.2, "HISS": 3.21, "r²SCAN": 2.97}, "longest_move_of_an_atom_Å": {"HSE06": 0.24, "DD-r²SCAN": 0.24, "HISS": 0.25, "r²SCAN": 0.22}, "part_of_each_relaxation_energy_from_ions_beyond_the_cell_eV": 0.29, "states": [{"charge": -1, "net_spin_μB": 0, "structure_in_HSE06": "One H lies between the sites, with 1 Hf at 2.01 Å and 2 Zr at 2.02 to 2.38 Å. A 3-fold site of O is empty, 0.51 Å from the H.", "relaxation_energy_eV": {"HSE06": 0.99, "DD-r²SCAN": 1.03, "HISS": 1.05, "r²SCAN": 0.92}, "phonon_energy_meV": {"HSE06": 24, "DD-r²SCAN": 25, "HISS": 25, "r²SCAN": 24}, "Huang_Rhys_factor": {"HSE06": 32.0, "DD-r²SCAN": 34.0, "HISS": 34.0, "r²SCAN": 29.0}}, {"charge": -2, "net_spin_μB": 1, "structure_in_HSE06": "One H lies between the sites, with 2 Zr at 1.99 to 2.10 Å and 1 Hf at 2.02 Å. A 3-fold site of O is empty, 0.46 Å from the H.", "relaxation_is_a_rough_one_from_an_extended_curve_in": "r²SCAN", "relaxation_energy_eV": {"HSE06": 0.85, "DD-r²SCAN": 0.9, "HISS": 0.9, "r²SCAN": 0.76}, "phonon_energy_meV": {"HSE06": 25, "DD-r²SCAN": 26, "HISS": 26, "r²SCAN": 24}, "Huang_Rhys_factor": {"HSE06": 26.0, "DD-r²SCAN": 27.0, "HISS": 27.0, "r²SCAN": 23.0}}], "electron_capture": {"reaction": "v_O–H_i(-1) + e⁻ → v_O–H_i(-2)", "centre": "repulsive", "energy_released_eV": {"HSE06": 0.56, "DD-r²SCAN": 0.91, "HISS": 0.71, "r²SCAN": 0.24}, "barrier_on_the_curves_eV": {"HSE06": 0.03, "DD-r²SCAN": 0.0, "HISS": 0.01}, "Marcus's_barrier_eV": {"HSE06": 0.03, "DD-r²SCAN": 0.0, "HISS": 0.02, "r²SCAN": 0.11}, "absorbed_light_that_frees_the_carrier_eV": {"HSE06": 1.55, "DD-r²SCAN": 1.94, "HISS": 1.76, "r²SCAN": 1.16}, "direct_multiphonon_cross_section_at_300_K_cm²": {"HSE06": 6.8e-17, "DD-r²SCAN": 2.3e-16, "HISS": 1.4e-16, "r²SCAN": 3.6e-18}, "its_range_among_the_hybrids_in_decades": 0.5, "in_HSE06": {"coupling_eV_per_u½Å": 0.021, "coupling_taken_at": "v_O–H_i(-2)", "Sommerfeld_factor_at_300_K": 0.015, "coefficient_at_300_K_cm³_per_s": 5.9e-10, "cross_section_cm²": {"150 K": 1.9e-17, "450 K": 1.2e-16}, "its_activation_energy_near_300_K_eV": 0.04}}, "hole_capture": {"reaction": "v_O–H_i(-2) + h⁺ → v_O–H_i(-1)", "centre": "attractive", "energy_released_eV": {"HSE06": 5.06, "DD-r²SCAN": 5.42, "HISS": 5.78, "r²SCAN": 4.22}, "barrier_rests_on_an_extended_curve_in": "HSE06, DD-r²SCAN and r²SCAN", "barrier_on_the_curves_eV": {"HSE06": "over 2.5", "DD-r²SCAN": "over 2.5", "HISS": "over 2.5", "r²SCAN": "over 2.5"}, "Marcus's_barrier_eV": {"HSE06": "over 2.5", "DD-r²SCAN": "over 2.5", "HISS": "over 2.5", "r²SCAN": "over 2.5"}, "emitted_light_eV": {"HSE06": 4.07, "DD-r²SCAN": 4.39, "HISS": 4.73, "r²SCAN": 3.31}, "its_width_at_0_K_eV": {"HSE06": 0.48, "DD-r²SCAN": 0.49, "HISS": 0.49, "r²SCAN": 0.47}, "absorbed_light_that_frees_the_carrier_eV": {"DD-r²SCAN": 6.33}, "doubts_on_the_cross_section": "In HSE06 the capture releases over three times its relaxation energy, where one vibration gives far too little, and other routes usually take over. An attractive centre often captures much faster through its hydrogen-like states.", "direct_multiphonon_cross_section_at_300_K_cm²": {"HSE06": "under 1e-24", "DD-r²SCAN": "under 1e-24", "HISS": "under 1e-24", "r²SCAN": "under 1e-24"}, "in_HSE06": {"coupling_eV_per_u½Å": 0.0078, "coupling_taken_at": "v_O–H_i(-1)", "Sommerfeld_factor_at_300_K": 18.0}}, "agreement_between_methods": {"the_level_lies": {"in the gap's upper half": "HSE06, DD-r²SCAN, HISS and r²SCAN"}, "the_lower_barrier_on_the_curves_is": {"the electron's": "HSE06, DD-r²SCAN, HISS and r²SCAN"}, "the_electron's_capture_is": {"not inverted": "HSE06, HISS and r²SCAN", "inverted": "DD-r²SCAN"}, "the_hole's_capture_is": {"inverted": "HSE06, DD-r²SCAN, HISS and r²SCAN"}, "range_of_λ_among_the_hybrids_as_percent_of_its_mean": 6}, "atoms_in_HSE06": {"orbital_that_takes_the_carrier": "By Löwdin's projections at x = 0.5 and one k-point, which can make like atoms differ, it has 47% on Zr1 (mostly d) and 25% on Zr2 (mostly d), and 3% on the half of the atoms that is furthest from the defect.", "bonds_and_near_distances_that_change_most_Å_from_-1_to_-2": ["Zr2–Zr1 3.522 → 3.167", "Zr2–O8 2.450 → 2.750", "Zr2–H1 2.378 → 2.098", "Zr2–O10 2.138 → 2.317", "Zr1–O7 2.353 → 2.484", "Zr1–O9 2.304 → 2.424", "Hf1–Zr2 3.533 → 3.436", "Zr3–O3 2.208 → 2.134", "Hf1–Zr1 3.739 → 3.699"], "shortest_distances_between_a_vacancy's_neighbours_Å": ["Zr–Zr 3.52 → 3.17 (3.76 in the perfect crystal)", "Hf–Zr 3.53 → 3.44 (3.42 in the perfect crystal)", "Hf–Zr 3.74 → 3.70 (3.72 in the perfect crystal)"], "columns": "atom | place at x = 0, in Å from the defect's middle | move to x = 1, in Å | moments at x = 0 and 1, in μB | Bader charges likewise", "nearest_atoms": ["H1 | 0.04 0.11 -0.22 | 0.06 -0.07 0.04 | 0.00 0.03 | -0.67 -0.68", "Zr1 | -0.84 1.42 1.04 | 0.07 -0.11 0.03 | 0.00 0.41 | 2.29 2.08", "Hf1 | -0.57 -1.12 -1.69 | 0.00 -0.02 0.00 | 0.00 0.03 | 2.71 2.70", "Zr2 | 1.66 -1.06 1.05 | -0.18 0.15 0.02 | 0.00 0.31 | 2.31 1.97", "O1 | 0.67 -2.34 -0.34 | -0.01 -0.01 0.00 | 0.00 0.01 | -1.41 -1.42", "O2 | 1.18 -0.09 -2.37 | 0.00 0.00 0.00 | 0.00 0.00 | -1.38 -1.38", "O3 | 2.51 0.62 0.28 | 0.12 -0.02 -0.10 | 0.00 0.03 | -1.38 -1.39", "O4 | 0.72 2.62 -0.32 | 0.02 -0.02 -0.01 | 0.00 0.01 | -1.39 -1.39", "O5 | -2.58 0.55 0.23 | -0.01 -0.02 -0.03 | 0.00 0.02 | -1.38 -1.39", "O6 | -1.47 0.56 -2.38 | 0.02 0.01 0.03 | 0.00 0.00 | -1.38 -1.38", "O7 | -1.96 2.95 -0.35 | -0.01 0.01 0.00 | 0.00 0.00 | -1.40 -1.40", "O8 | 3.36 -2.13 -0.36 | 0.06 -0.06 -0.05 | 0.00 0.00 | -1.38 -1.36", "O9 | -2.12 2.94 2.21 | 0.00 0.02 0.03 | 0.00 0.01 | -1.38 -1.38", "O10 | 3.14 -2.09 2.20 | 0.01 0.02 -0.01 | 0.00 0.01 | -1.38 -1.39", "Zr3 | 4.38 1.59 0.95 | 0.00 -0.01 -0.02 | 0.00 0.01 | 2.73 2.73"]}, "curves_in_HSE06": {"columns": "x | Q in u½Å | the cell's energy in eV above its own minimum, of v_O–H_i(-1) | of v_O–H_i(-2). Brackets mark a point that the curve leaves out, as one charge's electrons are changing their state there or before it, and a dash one that wasn't obtained.", "points": ["-1.73 | -5.40 | 2.620 | –", "-1.32 | -4.12 | 1.431 | –", "-0.90 | -2.82 | 0.625 | –", "-0.45 | -1.41 | 0.148 | (0.831)", "0.00 | 0.00 | 0.000 | 0.569", "0.25 | 0.78 | 0.043 | 0.346", "0.50 | 1.56 | 0.171 | 0.165", "0.75 | 2.34 | 0.388 | 0.044", "1.00 | 3.12 | 0.700 | 0.000", "1.45 | 4.53 | 1.543 | 0.172", "1.83 | 5.70 | 2.573 | 0.631", "2.20 | 6.85 | 3.928 | 1.428", "2.56 | 7.99 | (5.615) | 2.627"]}, "host_crystal": {"primitive_cell_Å": ["0.0000 5.0511 0.0000", "-0.0077 0.0000 5.0781", "5.2654 0.0000 -0.0080"], "supercell_matrix": [[-2, 1, -1], [1, -2, -1], [-1, -2, 1]], "nearest_image_Å": 12.5, "means_over_directions_in_r²SCAN": {"optical_permittivity": 4.88, "static_permittivity": 23.6, "mean_longitudinal_optical_phonon_meV": 83}, "masses_of_one_band_and_valley_in_HSE06": {"electron": {"density_of_states": 1.8, "harmonic_mean": 1.8}, "hole": {"density_of_states": 2.5, "harmonic_mean": 1.7}}}, "notes_on_the_results": {"notes_with_values_in_HSE06_unless_they_name_another_method": ["This v_O–H_i(-1) lies 0.13 eV above the lowest that was found at that charge, which lies on site 3 of O's 4 kinds (2 Hf and 2 Zr at a mean 2.19 Å in the crystal). The level between the two charges' lowest states, which needs a change of site, is at 5.19 eV from the valence band's edge.", "At the other charge's structure v_O–H_i(-1) has a lower electronic state than the one whose values are given: by 0.05 eV in DD-r²SCAN (net spin 0 μB)."]}, "run_times": ["HSE06 relaxation and search for lower electronic states in our DFT code, 4 runs (144 atoms): 34 to 43 s each on one H100.", "HSE06 in our DFT code: both charges' relaxations, the points of both curves, and the searches for lower electronic states (144 atoms): 272 s on one H100.", "HSE06 relaxation of the perfect supercell, and band edges in the primitive cell, in our DFT code (144 atoms): 24 s on one H200.", "HSE06 electron–phonon couplings with the band edges in our DFT code (144 atoms): 157 s on one H100.", "DD-r²SCAN in our DFT code: both charges' relaxations, the points of both curves, and the searches for lower electronic states (144 atoms): 354 s on one H100.", "DD-r²SCAN relaxation of the perfect supercell, and band edges in the primitive cell, in our DFT code (144 atoms): 24 s on one H200.", "HISS in our DFT code: both charges' relaxations, the points of both curves, and the searches for lower electronic states (144 atoms): 346 s on one H100.", "HISS relaxation of the perfect supercell, and band edges in the primitive cell, in our DFT code (144 atoms): 34 s on one H200.", "r²SCAN in our DFT code: both charges' relaxations, the points of both curves, and the searches for lower electronic states (144 atoms): 1,245 s on 32 vCPUs (Intel Xeon 6975P-C).", "r²SCAN relaxation of the perfect supercell, and band edges in the primitive cell, in our DFT code (144 atoms): 17 s on 32 vCPUs (AMD EPYC)."]}